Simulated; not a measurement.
{"formula": "EuPd2Sb2", "space_group": "P4/nmm", "property": "Bader charges", "method": {"name": "r²SCAN, with Bader's analysis of the density", "program": "our DFT code", "known_error": "In our tests on over 100 crystals, our DFT code's and VASP's mean charges of an element differed by 0.01 e in the median, and by about 0.3 e at most, in perchlorates, where our DFT code's match a calculation with all the electrons."}, "notes": ["Sites are numbered by element in the order of the structure's list, and are given only where an element's atoms differ by 0.05 e or more.", "A Bader charge is not an oxidation state: in a salt it's usually smaller, and in an alloy it also counts how the atoms share the space.", "Our own script averages the atoms' charges, and gives any maximum of the density on a bond between two like atoms of a non-metal or metalloid to those atoms.", "Electrons between the atoms, as in an electride, count as an atom's unless the density has a maximum there.", "The values leave out spin–orbit coupling.", "The remaining notes are on the crystal's structure and ground state.", "r²SCAN can make the volume of a compound of divalent Eu 5% too small.", "r²SCAN puts europium's filled 4f states too high, which often closes a gap.", "r²SCAN can choose the wrong magnetic order in a metal."], "caution": "The crystal's structure or ground state is in some doubt; see the notes after the results.", "structure": {"origin_choice": 2, "cell": {"a": 4.627, "c": 10.717}, "sites": [["Eu", "2c", 0.25, 0.25, 0.2408], ["Pd", "2a", 0.75, 0.25, 0], ["Pd", "2c", 0.25, 0.25, 0.6288], ["Sb", "2b", 0.75, 0.25, 0.5], ["Sb", "2c", 0.25, 0.25, 0.872]], "relaxed_in": "r²SCAN", "starting_structure": "a calculated one from the Materials Project"}, "values": {"mean_charges_e": {"Eu": 1.42, "Pd": -0.67, "Sb": -0.04}, "charges_of_unlike_sites_e": {"Pd1": -0.58, "Pd2": -0.75, "Sb1": 0.03, "Sb2": -0.11}, "mean_basin_volumes_Å3": {"Eu": 21.1, "Pd": 21.7, "Sb": 25.1}}, "ground_state": {"method": "r²SCAN", "program": "our DFT code", "energy_above_hull_meV_per_atom": 0, "magnetic_order": "antiferromagnetic"}, "notes_on_the_results": {"notes": ["The remaining notes are on the crystal's structure and ground state.", "Learned potentials relaxed some other structures of this formula and put them higher, and DFT didn't calculate them, so one may still be lower.", "Spin–orbit coupling takes the ground state's density of states at the Fermi level from 0.54 to 0.77 per eV per atom. So large a change may come from a sharp peak, and is then unreliable."]}, "run_times": {"this_property": ["Our DFT code, r²SCAN single point with Bader charges (20 atoms, 192 k-points, spin-polarised): 88 s on 16 vCPUs (AMD EPYC)."]}}